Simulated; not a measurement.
{"formula": "La2PtAuAl6", "space_group": "P4mm", "property": "phonon-limited electrical resistivity", "method": {"name": "Harmonic phonons and their coupling to the electrons by linear response in r²SCAN, without spin–orbit coupling, and then the Boltzmann equation, whose result our own script scales to the converged plasma energy", "program": "dft", "known_error": "In our tests it gave 0.35 to 1.6 times the measured resistivities of 37 compounds, and typically 0.85 times."}, "notes": ["The mesh of phonons stands for a supercell 12 Å wide. The electrons' smearing of 0.4 eV, with which the phonons were calculated, can hide a weak charge-density wave. For the sums over the Fermi surface, the phonons and their coupling were interpolated onto a much denser mesh.", "The resistivity that is given without an axis is the inverse of the conductivity's mean over directions, the mean free path is a mean too, and the plasma energy a root mean square.", "Spin–orbit coupling is left out, which may matter with Pt and Au.", "In our tests on 20 superconductors, λ in r²SCAN was typically 1.5 times the value inferred from experiment."], "caution": "Some of these results are doubtful; see the notes after them.", "values": {"resistivity_300K_microohm_cm": 26, "resistivity_by_axis_300K_microohm_cm": {"a": 24, "c": 36}, "resistivity_rise_300K_percent_per_K": 0.37, "resistivity_77K_microohm_cm": 4.1, "resistivity_of_8nm_wire_along_best_of_three_axes_300K_microohm_cm": 45, "current_weighted_mean_free_path_300K_nm": 8.0, "drude_lifetime_300K_fs": 11, "electronic_thermal_conductivity_by_wiedemann_franz_300K_W_per_m_K": 28, "plasma_energy_eV": 4.0, "plasma_energy_by_axis_eV": {"a": 4.2, "c": 3.5}, "root_mean_square_fermi_speed_1e6_m_per_s": 0.55, "states_of_both_spins_at_fermi_level_per_eV_per_atom": 0.43, "electron_phonon_coupling_lambda": 0.42, "transport_electron_phonon_coupling": 0.4, "phonon_energy_below_which_half_of_the_transport_coupling_lies_meV": 13, "phonon_energy_below_which_half_of_the_resistivity_at_77K_lies_meV": 12}, "structure": {"cell": {"a": 4.364, "c": 10.838}, "sites": [["La", "1a", 0, 0, 0], ["La", "1b", 0.5, 0.5, 0.492], ["Pt", "1a", 0, 0, 0.3524], ["Au", "1b", 0.5, 0.5, 0.8563], ["Al", "1a", 0, 0, 0.5797], ["Al", "1b", 0.5, 0.5, 0.0887], ["Al", "2c", 0.5, 0, 0.2406], ["Al", "2c", 0.5, 0, 0.7334]], "relaxed_in": "r²SCAN", "starting_structure": "a guess, made by putting other elements into another crystal's structure, and relaxing or resizing it with learned potentials"}, "ground_state": {"method": "r²SCAN", "program": "dft", "energy_above_hull_meV_per_atom": 0, "magnetic_order": "none"}, "notes_on_the_results": {"notes": ["The density of states is averaged over much less than 0.1 eV, and a mean over that range differs from it.", "In μΩ cm, the resistivity is 1207 times the transport coupling, λ_tr, over the square of the plasma energy in eV, times 0.94 for how fully 300 K excites the phonons, and times 0.94 for the rest: the current favours the states that scatter least, and the bands change within kT of the Fermi level. The rise with temperature and the value at 77 K are by Ziman's formula, which at 77 K lay 10 to 80% above the full Boltzmann equation in our tests.", "The wire is a square one along a, the best of three directions at right angles, whose walls scatter every electron diffusely. Wires in other directions may differ: in our two tests on cubic metals, they gave up to 7% more in NiAl, and about twice as much in ReO₃.", "The mean free path isn't scaled to the converged plasma energy, and its convergence with the mesh for the Fermi surface wasn't checked. With an eighth of the points on the mesh for the Fermi surface, the resistivity comes out within 1%, and the wire's differs by under 1%. The full mesh's density of states is within 3% of the converged one. The phonons' own mesh wasn't refined. At q = (0, 0, 0.5), q = (0.5, 0, 0.5) and q = (0.5, 0.5, 0.5) in the reciprocal axes of the cell that is given, where a distortion would double the primitive cell, the phonons are merely interpolated, so an instability there could be missed."]}, "run_times": {"this_property": ["r²SCAN single point, 2 runs (10 atoms): 13 s (64 k-points) and 14 s (432 k-points) on 4 vCPUs (Intel Xeon).", "r²SCAN relaxation (10 atoms, 196 k-points, 2 steps): 9 s on 16 vCPUs (Intel Xeon).", "r²SCAN DFPT electron–phonon coupling with its ground state, Boltzmann resistivity and Eliashberg equations (10 atoms, 216 k-points, 8-point q-mesh, 4,096-point fine k- and q-mesh): 36 min on 60 vCPUs (Intel Xeon).", "Together these used 36 vCPU-hours."]}}